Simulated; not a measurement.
{"formula": "Sr5Bi3Br", "space_group": "P6_3/mcm", "property": "Bader charges", "method": {"name": "r²SCAN+rVV10, with Bader's analysis of the density", "program": "our DFT code", "known_error": "In our tests on over 100 crystals, our DFT code's and VASP's mean charges of an element differed by 0.01 e in the median, and by about 0.3 e at most, in perchlorates, where our DFT code's match a calculation with all the electrons."}, "notes": ["Sites are numbered by element in the order of the structure's list, and are given only where an element's atoms differ by 0.05 e or more.", "A Bader charge is not an oxidation state: in a salt it's usually smaller, and in an alloy it also counts how the atoms share the space.", "Our own script averages the atoms' charges, and gives any maximum of the density on a bond between two like atoms of a non-metal or metalloid to those atoms.", "The values leave out spin–orbit coupling.", "The remaining notes are on the crystal's structure and ground state.", "Without spin–orbit coupling, the gap in r²SCAN+rVV10 of a compound of Pb, Bi or Po can be far wider than the real one, as it is in PbTe and Bi₂Te₃.", "With spin–orbit coupling a gap in r²SCAN+rVV10 is usually too narrow, so it needn't be nearer the real one than the gap without."], "values": {"mean_charges_e": {"Sr": 1.37, "Bi": -1.98, "Br": -0.91}, "charges_of_unlike_sites_e": {"Sr1": 1.33, "Sr2": 1.4}, "mean_basin_volumes_Å3": {"Sr": 21.7, "Bi": 56.8, "Br": 33.3}}, "structure": {"cell": {"a": 9.755, "c": 7.57}, "sites": [["Sr", "4d", "1/3", "2/3", 0], ["Sr", "6g", 0.2604, 0, 0.25], ["Bi", "6g", 0.6091, 0, 0.25], ["Br", "2b", 0, 0, 0]], "relaxed_in": "r²SCAN+rVV10", "starting_structure": "a guess, made by putting other elements into another crystal's structure, and relaxing or resizing it with learned potentials"}, "ground_state": {"method": "r²SCAN+rVV10", "program": "our DFT code", "energy_above_hull_meV_per_atom": 0, "magnetic_order": "none"}, "run_times": {"this_property": ["Our DFT code, r²SCAN+rVV10 single point with Bader charges (18 atoms, 80 k-points): 51 s on 4 vCPUs (Intel Xeon)."]}}